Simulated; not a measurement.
{"what": "the Si 2p and O 1s XPS lines at a defect", "defect": "interstitial H", "place": "0.2 Å into the Si from interface 1, the upper (001) face of Si under SiO₂", "stack": "HfO₂/SiO₂ on Si(001)", "series": ["XPS lines: interstitial H in a stack of HfO₂/SiO₂ on Si(001), by its depth at interface 1, the upper (001) face of Si under SiO₂"], "model": "The clean cell has 289 atoms and is 10.9 × 10.9 Å in the plane. It repeats 16 Å of Si, 6 Å of amorphous SiO₂, 10 Å of amorphous HfO₂ and 6 Å of amorphous SiO₂, with no vacuum. The cell is a periodic stack of 16 Å of Si(001), at its own r²SCAN lattice in the plane, and 10 Å of amorphous HfO₂, of about 9.5 g/cm³, with 6 Å of amorphous SiO₂ between them on each side. The channel's two faces have 24 Si–O and 4 Si–H bonds, and 2 Si–Si between their own atoms. The film has just enough oxygen to close every shell. The learned potentials NEP89 and PET-MAD melted the film and cooled it over about 160 ps, with restraints that kept the faces' chosen bonds, the layers and a small dipole, and kept it from crystallising. It was chosen from several such quenches for a clean gap and a weak field in the channel, in r²SCAN. r²SCAN made and undid 24 defects in it, to let it settle, and relaxed its atoms and its period. A real interface has many local structures, and this is only one model.", "method": "XPS binding energies by ΔSCF in VASP 6.6.1, with plane waves to 420 eV and PAW potentials, in the screened hybrid HSE06, the meta-GGA r²SCAN and the GGA PBEsol, each self-consistent. A binding energy is the total energy with one core electron taken from one atom, less the ground state's, with the atoms held. The valence electrons relax about the hole. The hole is spherical and has no spin, and the other core electrons are frozen, so there are no multiplets, spin–orbit splittings, satellites or widths. The structures were relaxed beforehand in our DFT code's HSE06. The runs have the one k-point (¼, ¼, ¼). The electron leaves the cell, and the hole's periodic images are removed by this study's own solution of Komsa and Pasquarello's model, with the layers' calculated optical permittivities. That leaves a lone hole at its nearest interface, with the thick layer on each side going on for ever, and with any layer of under 8.5 Å between them as it is. No layer has free carriers. The defect has the lowest form that a search found near its site, from starts that were built by rule or proposed by learned potentials. It's named as it was built, and its bonds show what it became. Only a few of the added and near atoms have a hole. Most near ones were picked for a bond to an added atom or for the largest change of their potential in our DFT code, so they aren't typical. Each charge has the spin that a search for lower electronic states found in our DFT code, and keeps it with the hole. Of the charges that stayed at the defect, those given are up to three that HSE06 has lowest as the Fermi level crosses the gap of Si, with the one at its top, and the neutral one of a bare O vacancy. None under −4 was tried, and those over +4 only for some impurities and added protons. The defect's own images are removed by that model too, with static permittivities, and its cell is lined up with the clean stack at the far atoms. The PAW files are H, Hf_sv_GW, O and Si_GW. VASP's warning from BRMIX comes once, as a charged cell's run starts from neutral atoms' densities, and is harmless there. Where mixing didn't settle, a run went on by direct minimisation, and any error from FEXCP is that first try's.", "known_errors": "Against measurements, this study's HSE06 values (r²SCAN's at metals) were off on average by 0.32 eV (28.4%) in 55 shifts of atoms at interfaces or defects (with the right sign in 50 of the 51 of 0.3 eV or more), 0.33 eV (12.1%) in 16 shifts between layers (with the right sign in 16 of the 16 of 0.3 eV or more) and 0.42 eV (42% of a typical shift of 1 eV) in 38 lines counted from another element's or from a metal's Fermi level. Our marks are 25% with nine right signs in ten for each of the first two groups, and 0.5 eV for the third. By those, the first misses. Without GeO₂'s values, whose miss led us to change Ge's PAW file, the first group was 0.29 eV (26.6%) off, and the first misses. 49 more measured values have no calculated one. A measured peak's assignment to a bonding is itself often inferred, and some were measured on another shell, as Ga's and Ge's 3d. Of the shifts in the first two groups, Si's 36 were 0.20 eV (10.8%) off; O's 12 were 0.50 eV (32.1%) off. As a test of the frozen core, HSE06's shifts between gas molecules were set against all-electron ΔSCF in PySCF: Si 2p was, on average over 5 shifts, 0.26 eV (12%) too large; O 1s was, on average over 15 shifts, 0.02 eV (1%) off. In r²SCAN, a cell of twice the area moved six shifts in three clean stacks by up to 0.04 eV (4% of a shift of 1 eV), and a 4 × 4 mesh of k-points by up to 0.01. A shift between two layers includes this model's interface dipole. Its error can only be judged from the band offsets, which have the functional's own error too. In our DFT code's HSE06 its barrier for holes from Si into amorphous SiO₂, as a mean over its interfaces, is 0.61 eV (14%) under the median of 4 laboratories' measurements. In our DFT code's HSE06 its barrier for holes from amorphous HfO₂ into amorphous SiO₂, as a mean over its interfaces, is 0.54 eV (53%) under the median of 2 laboratories' measurements. Over this study's defects the size checks average 0.02, 0.03 and 0.07 eV at charges 0, ±1 and ±2 (about 9, 3 and 6% of the initial-state changes), though far-reaching forms have none. At ±3 and ±4, where few have one, the correction for the defect's images averages 0.4 eV (25%). No higher charge has one, so those are the least sure. ", "notes": ["The Fermi levels given are this cell's. With the changes of HSE06's energies in a cell of twice the area, another charge is the lowest over 10% of the gap.", "An unpaired electron splits the lines of the atoms that it lies on, and the values are of the mean.", "A hole and its periodic images can pull an empty level under the filled ones, and the lowest state then has electrons in that level, which sudden photoemission need not put there. Where that happened or was likely, or the run didn't settle, the value is instead that of the state which direct minimisation reaches from the ground state's orbitals, with no empty bands, of which VASP warns. That is so in PBEsol for O212 in the clean stack and O142 in the clean stack, and in r²SCAN and PBEsol for O247 in the clean stack.", "No value is given where a run didn't converge or gave no result. That is so in HSE06 for Si96 in charge +1.", "No value is given where the hole pulls an empty level under the filled ones, and draws electrons into it, which sudden photoemission need not do. That is so in r²SCAN and PBEsol for Si96 in charge +1.", "No value is given where the far atoms' levels don't move as a lone hole would move them, so that its images can't be removed. That is so in PBEsol for O99 in charge +1."], "conventions": "A shift is positive where the binding energy is higher, and counts from a layer's mean line in the clean stack: Si 2p from that of the Si and O 1s from that of the amorphous SiO₂ between interfaces 1 and 2. A mean line is that of the layer's regular inner atoms, with their mean initial state and the mean screening of up to three of them. A shift's initial-state part is that of the core's Kohn–Sham level in the ground state, and its final-state part is the rest, which comes from how the hole is screened. Each binding energy is calculated as a difference from the same line in a gas, and put on an absolute scale by the measured Si 2p at 107.3 eV in SiH₄ (as given in Ozaki, arXiv:1607.05544, 2016) and O 1s at 539.9 eV in H₂O (as given in Huang, J. Chem. Theory Comput., 20, 7990, 2024). A shift uses no measured value. The valence edge of Si is its bulk's, at the layer's middle in the clean stack, in each functional's own bands, and a crystal's includes spin–orbit coupling. Its distance from this cell's last filled level is our DFT code's, with r²SCAN's for PBEsol. A measurement from the Fermi level is higher by that level's height over the edge. An IAO charge is an atom's charge in our DFT code's intrinsic atomic orbitals, in HSE06, without the hole. Atoms keep their numbers in the clean stack. A depth counts from the plane that divides two layers, which an interface's own atoms can lie on either side of. Interface 1 is the upper (001) face of Si under SiO₂. Interface 2 is the first interface of SiO₂ with HfO₂. Interface 3 is the second interface of SiO₂ with HfO₂. Interface 4 is the lower (001) face of Si under SiO₂. Added atoms follow the last. A change is an atom's binding energy with the defect, less its own in the clean stack. Places in Å count from the defect's centre, with z across the layers. A size check is what a cell of twice the area, relaxed again, would add to a line's initial-state part, going by the potential at that atom in our DFT code's HSE06. The values don't include it.", "mean_lines_of_the_clean_stack": [{"line": "Si 2p", "layer": "Si", "inner_atoms": 64, "of_which_a_hole_counts_in_the_mean": 1, "shift_eV": "the zero", "Si 2p binding energy from the valence edge of Si, eV": {"HSE06": 99.13, "r²SCAN": 99.28, "PBEsol": 99.59}, "standard_deviation_of_their_initial_state_shifts_in_PBEsol_eV": 0.07, "slope_of_the_layer's_initial_state_shifts_along_z_in_PBEsol_eV_per_nm": 0.03, "part of the line that is screening by the other layers, in the continuum model, eV": 0.02}, {"line": "Si 2p", "layer": "amorphous SiO₂ between interfaces 1 and 2", "inner_atoms": 9, "of_which_a_hole_counts_in_the_mean": 3, "shift_eV": {"HSE06": 3.74, "r²SCAN": 3.83, "PBEsol": 3.45}, "Si 2p binding energy from the valence edge of Si, eV": {"HSE06": 102.87, "r²SCAN": 103.11, "PBEsol": 103.04}, "standard_deviation_of_their_initial_state_shifts_in_PBEsol_eV": 0.21, "slope_of_the_layer's_initial_state_shifts_along_z_in_PBEsol_eV_per_nm": -0.34, "part of the line that is screening by the other layers, in the continuum model, eV": -0.54}, {"line": "O 1s", "layer": "amorphous SiO₂ between interfaces 1 and 2", "inner_atoms": 14, "of_which_a_hole_counts_in_the_mean": 3, "shift_eV": "the zero", "O 1s binding energy from the valence edge of Si, eV": {"HSE06": 531.96, "r²SCAN": 532.28, "PBEsol": 532.44}, "standard_deviation_of_their_initial_state_shifts_in_PBEsol_eV": 0.16, "slope_of_the_layer's_initial_state_shifts_along_z_in_PBEsol_eV_per_nm": -0.34, "part of the line that is screening by the other layers, in the continuum model, eV": -0.54}, {"line": "O 1s", "layer": "amorphous HfO₂", "inner_atoms": 27, "of_which_a_hole_counts_in_the_mean": 3, "shift_eV": {"HSE06": -1.33, "r²SCAN": -1.4, "PBEsol": -1.32}, "O 1s binding energy from the valence edge of Si, eV": {"HSE06": 530.63, "r²SCAN": 530.88, "PBEsol": 531.12}, "standard_deviation_of_their_initial_state_shifts_in_PBEsol_eV": 0.23, "slope_of_the_layer's_initial_state_shifts_along_z_in_PBEsol_eV_per_nm": 0.02, "part of the line that is screening by the other layers, in the continuum model, eV": 0.01}, {"line": "Si 2p", "layer": "amorphous SiO₂ between interfaces 3 and 4", "inner_atoms": 8, "of_which_a_hole_counts_in_the_mean": 3, "shift_eV": {"HSE06": 3.92, "r²SCAN": 4.01, "PBEsol": 3.61}, "Si 2p binding energy from the valence edge of Si, eV": {"HSE06": 103.06, "r²SCAN": 103.29, "PBEsol": 103.2}, "standard_deviation_of_their_initial_state_shifts_in_PBEsol_eV": 0.54, "slope_of_the_layer's_initial_state_shifts_along_z_in_PBEsol_eV_per_nm": -0.11, "part of the line that is screening by the other layers, in the continuum model, eV": -0.56}, {"line": "O 1s", "layer": "amorphous SiO₂ between interfaces 3 and 4", "inner_atoms": 16, "of_which_a_hole_counts_in_the_mean": 3, "shift_eV": {"HSE06": 0.06, "r²SCAN": 0.05, "PBEsol": 0.03}, "O 1s binding energy from the valence edge of Si, eV": {"HSE06": 532.02, "r²SCAN": 532.33, "PBEsol": 532.47}, "standard_deviation_of_their_initial_state_shifts_in_PBEsol_eV": 0.33, "slope_of_the_layer's_initial_state_shifts_along_z_in_PBEsol_eV_per_nm": -0.11, "part of the line that is screening by the other layers, in the continuum model, eV": -0.53}], "the_same_atoms_in_the_clean_stack": [{"atom": "Si96", "place": "0.2 Å into the Si from interface 1", "bonds_angstrom": {"O99": 1.627, "O107": 1.651, "Si88": 2.373, "Si87": 2.431}, "iao_charge": 1.08, "Si 2p shift, eV": {"HSE06": 2.02, "r²SCAN": 2.05, "PBEsol": 1.82}, "parts_of_PBEsol's_shift_eV": {"initial_state": 1.19, "final_state": 0.63}}, {"atom": "O99", "place": "0.1 Å into the amorphous SiO₂ from interface 1", "bonds_angstrom": {"Si96": 1.627, "Si95": 1.63}, "bond_angles_degrees": [153], "iao_charge": -0.91, "O 1s shift, eV": {"HSE06": -0.99, "r²SCAN": -0.98, "PBEsol": -0.96}, "parts_of_PBEsol's_shift_eV": {"initial_state": 0.01, "final_state": -0.97}}], "with_the_defect": [{"charge": "+1", "net_spin_moment_mu_B": 0, "Fermi levels at which our DFT code's HSE06 has it lowest of the charges that stayed at the defect, in eV over the valence edge of Si where that layer comes nearest, in a gap of 1.13 eV": [0.0, 0.71], "place": "0.7 Å into the Si from interface 1", "new_bonds_angstrom": {"Si87–H290": 1.66, "Si96–H290": 1.65}, "broken_bonds_angstrom": {"Si87–Si96": 3.11}, "atoms_with_a_hole": [{"atom": "Si96", "which": "bonded to the added H", "place": "0.1 Å into the Si from interface 1", "bonds_angstrom": {"O99": 1.595, "O107": 1.603, "H290": 1.651, "Si88": 2.338}, "iao_charge": 1.3, "size_check_eV": -0.01}, {"atom": "O99", "which": "2.5 Å from the defect's centre", "place": "at interface 1", "bonds_angstrom": {"Si96": 1.595, "Si95": 1.65}, "bond_angles_degrees": [157], "iao_charge": -0.9, "O 1s shift, eV": {"HSE06": -0.13, "r²SCAN": -0.19}, "change_eV": {"HSE06": 0.86, "r²SCAN": 0.79}, "size_check_eV": 0.0}], "near_atoms_angstrom": {"H290": [0.0, 0.0, 0.0], "Si96": [0.54, -1.45, 0.57], "Si87": [-1.07, 0.59, -1.13], "O99": [-0.86, -2.2, 0.68], "O107": [1.11, -1.12, 2.03], "Si78": [0.49, 1.85, -2.4], "Si93": [-2.84, 1.36, 0.22], "Si88": [1.9, -2.31, -1.13], "H104": [-2.38, 1.76, 1.58], "Si79": [-2.25, -0.96, -2.44], "Si86": [1.92, 3.13, -1.06], "O100": [3.35, 1.14, 1.58], "Si95": [-2.03, -3.31, 0.31], "Si89": [3.58, 1.98, 0.18], "Si75": [3.24, -0.88, -2.44], "Si175": [2.02, -1.64, 3.3], "Si72": [1.83, 0.46, -3.77]}, "PBEsol's initial-state changes of the near atoms' lines, with no hole, eV": {"Si96 2p": 0.83, "Si87 2p": 1.01, "O99 1s": 0.69, "O107 1s": 0.64, "Si78 2p": 0.33, "Si93 2p": 0.39, "Si88 2p": 0.53, "Si79 2p": 0.35, "Si86 2p": 0.3, "O100 1s": 0.28, "Si95 2p": 0.39, "Si89 2p": 0.29, "Si75 2p": 0.33, "Si175 2p": 0.26, "Si72 2p": 0.29}}, {"charge": "0", "net_spin_moment_mu_B": 1, "hirshfeld_spins_in_dft's_HSE06": {"Si87": 0.46}, "Fermi levels at which our DFT code's HSE06 has it lowest of the charges that stayed at the defect, in eV over the valence edge of Si where that layer comes nearest, in a gap of 1.13 eV": [0.71, 0.93], "place": "0.2 Å into the Si from interface 1", "new_bonds_angstrom": {"Si96–H290": 1.49}, "broken_bonds_angstrom": {"Si87–Si96": 3.15}, "atoms_with_a_hole": [{"atom": "Si96", "which": "bonded to the added H", "place": "0.1 Å into the Si from interface 1", "bonds_angstrom": {"H290": 1.486, "O107": 1.621, "O99": 1.628, "Si88": 2.371}, "iao_charge": 1.16, "Si 2p shift, eV": {"HSE06": 2.02, "r²SCAN": 2.07, "PBEsol": 1.77}, "parts_of_PBEsol's_shift_eV": {"initial_state": 0.92, "final_state": 0.85}, "change_eV": {"HSE06": 0.01, "r²SCAN": 0.03, "PBEsol": -0.05}, "parts_of_PBEsol's_change_eV": {"initial_state": -0.27, "final_state": 0.22}, "size_check_eV": 0.0}, {"atom": "O99", "which": "2.6 Å from the defect's centre", "place": "0.1 Å into the Si from interface 1", "bonds_angstrom": {"Si96": 1.628, "Si95": 1.636}, "bond_angles_degrees": [158], "iao_charge": -0.9, "O 1s shift, eV": {"HSE06": -0.85, "r²SCAN": -0.84, "PBEsol": -0.84}, "parts_of_PBEsol's_shift_eV": {"initial_state": 0.11, "final_state": -0.95}, "change_eV": {"HSE06": 0.14, "r²SCAN": 0.13, "PBEsol": 0.12}, "parts_of_PBEsol's_change_eV": {"initial_state": 0.1, "final_state": 0.02}, "size_check_eV": -0.01}], "near_atoms_angstrom": {"H290": [0.0, 0.0, 0.0], "Si96": [0.17, -1.47, 0.17], "Si87": [-1.54, 0.33, -1.76], "O107": [0.73, -1.59, 1.69], "O99": [-1.27, -2.23, 0.14], "Si88": [1.45, -2.47, -1.56], "H104": [-2.75, 1.49, 1.02], "O100": [2.97, 0.91, 1.1], "Si78": [0.05, 1.61, -2.91], "Si93": [-3.21, 1.12, -0.35], "Si86": [1.49, 2.89, -1.56], "Si89": [3.17, 1.75, -0.3], "O105": [-0.01, 3.74, 1.04], "Si175": [1.73, -1.97, 2.88], "Si95": [-2.34, -3.42, -0.18], "Si75": [2.82, -1.11, -2.92], "Si79": [-2.73, -1.17, -3.03]}, "PBEsol's initial-state changes of the near atoms' lines, with no hole, eV": {"Si96 2p": -0.27, "Si87 2p": -0.14, "O107 1s": -0.22, "O99 1s": 0.1, "Si88 2p": 0.06, "O100 1s": 0.11, "Si78 2p": -0.03, "Si93 2p": -0.05, "Si86 2p": 0.11, "Si89 2p": 0.13, "O105 1s": 0.02, "Si175 2p": -0.21, "Si95 2p": 0.15, "Si75 2p": 0.05, "Si79 2p": -0.16}}, {"charge": "−1", "net_spin_moment_mu_B": 0, "Fermi levels at which our DFT code's HSE06 has it lowest of the charges that stayed at the defect, in eV over the valence edge of Si where that layer comes nearest, in a gap of 1.13 eV": [0.93, 1.13], "place": "0.4 Å into the Si from interface 1", "new_bonds_angstrom": {"Si96–H290": 1.55}, "atoms_with_a_hole": [{"atom": "Si96", "which": "bonded to the added H", "place": "0.3 Å into the Si from interface 1", "bonds_angstrom": {"H290": 1.552, "O107": 1.709, "O99": 1.732, "Si88": 2.364, "Si87": 2.432}, "iao_charge": 0.92, "Si 2p shift, eV": {"HSE06": 0.84, "r²SCAN": 0.91, "PBEsol": 0.79}, "parts_of_PBEsol's_shift_eV": {"initial_state": 0.23, "final_state": 0.56}, "change_eV": {"HSE06": -1.18, "r²SCAN": -1.14, "PBEsol": -1.03}, "parts_of_PBEsol's_change_eV": {"initial_state": -0.97, "final_state": -0.06}, "size_check_eV": -0.02}, {"atom": "O99", "which": "3.3 Å from the defect's centre", "place": "at interface 1", "bonds_angstrom": {"Si95": 1.604, "Si96": 1.732}, "bond_angles_degrees": [159], "iao_charge": -0.92, "O 1s shift, eV": {"HSE06": -2.33, "r²SCAN": -2.27, "PBEsol": -2.12}, "parts_of_PBEsol's_shift_eV": {"initial_state": -0.95, "final_state": -1.17}, "change_eV": {"HSE06": -1.33, "r²SCAN": -1.3, "PBEsol": -1.16}, "parts_of_PBEsol's_change_eV": {"initial_state": -0.96, "final_state": -0.2}, "size_check_eV": -0.03}], "near_atoms_angstrom": {"H290": [0.0, 0.0, 0.0], "Si96": [-0.97, -1.2, 0.17], "O107": [-0.53, -1.32, 1.82], "O100": [1.89, 1.04, 1.38], "Si89": [2.03, 1.77, -0.09], "Si87": [-2.45, 0.14, -1.21], "Si88": [0.3, -2.47, -1.38], "Si78": [-1.1, 1.55, -2.59], "Si86": [0.37, 2.9, -1.35], "O99": [-2.23, -2.36, 0.41], "Si75": [1.71, -1.14, -2.71], "Si83": [3.13, 0.3, -1.52], "Si175": [0.45, -1.81, 2.97], "Si275": [2.83, 0.08, 2.29], "O205": [1.88, -1.02, 2.98], "Si72": [0.3, 0.24, -4.01], "O105": [-1.19, 3.81, 1.24]}, "PBEsol's initial-state changes of the near atoms' lines, with no hole, eV": {"Si96 2p": -0.97, "O107 1s": -1.08, "O100 1s": -0.39, "Si89 2p": -0.23, "Si87 2p": -0.79, "Si88 2p": -0.58, "Si78 2p": -0.38, "Si86 2p": -0.24, "O99 1s": -0.96, "Si75 2p": -0.36, "Si83 2p": -0.23, "Si175 2p": -0.6, "Si275 2p": -0.29, "O205 1s": -0.35, "Si72 2p": -0.26, "O105 1s": -0.18}}], "agreement_of_the_functionals_on_the_changes": {"margin": 0.1, "all methods": {"on_each_atom's_sign": {"agree": 4, "disagree": 0, "too_close_to_tell": 1}, "on_each_pair's_order": {"agree": 9, "disagree": 0, "too_close_to_tell": 1}}, "r²SCAN against HSE06": {"on_each_atom's_sign": {"agree": 4, "disagree": 0, "too_close_to_tell": 1}, "on_each_pair's_order": {"agree": 9, "disagree": 0, "too_close_to_tell": 1}, "mean_difference": 0.002, "mean_absolute_difference_as_percent_of_the_mean_size": 4.8, "mean_absolute_difference_in_changes_between_atoms_as_percent_of_their_mean_size": 4.6}, "PBEsol against HSE06": {"on_each_atom's_sign": {"agree": 3, "disagree": 0, "too_close_to_tell": 1}, "on_each_pair's_order": {"agree": 6, "disagree": 0}, "mean_difference": 0.06, "mean_absolute_difference_as_percent_of_the_mean_size": 15.0, "mean_absolute_difference_in_changes_between_atoms_as_percent_of_their_mean_size": 15.4}}, "median minutes for one hole on 32 CPUs, with each functional starting from the last one's orbitals": {"PBEsol": 8.8, "r²SCAN": 9.7, "HSE06": 69.1}, "run_times": ["single points of the ground state in VASP, in PBEsol, then r²SCAN, then HSE06, 4 runs (289 to 290 atoms): 4,822 to 9,246 s each on 32 vCPUs (AMD EPYC).", "single points with a core hole in VASP, in PBEsol, then r²SCAN, then HSE06, 24 runs (289 to 290 atoms): 4,037 to 24,837 s each on 32 vCPUs (AMD EPYC, Intel Xeon).", "single points with a core hole and no empty bands in VASP, from PBEsol's ground state, in PBEsol, 2 runs (289 atoms): 445 to 463 s each on 32 vCPUs (AMD EPYC).", "single points with a core hole and no empty bands in VASP, from PBEsol's ground state, in PBEsol, then r²SCAN (289 atoms): 1,082 s on 32 vCPUs (AMD EPYC)."]}